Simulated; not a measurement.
{"conductor": "W (bcc)", "grain_boundary": "asymmetric 52.2° boundary (3 -4 0)/(2 -11 10) (Σ75)", "guest": "O", "series": ["One O atom in each repeat of the asymmetric 52.2° boundary (3 -4 0)/(2 -11 10) (Σ75) of W (bcc)"], "method_of_the_energies": "Plane-wave PAW DFT in our DFT code, at 0 K, without vibrations or spin–orbit coupling. The periodic cell has 294 atoms, and two boundaries about 16 Å apart, which an inversion makes alike. r²SCAN relaxed its atoms (to 0.015 eV/Å, on a coarser mesh, and without the program's test for saddles) and its third vector. The energies are single points on a mesh of 14 k-points in the whole zone, in a single layer along the normal, with a Gaussian smearing of 0.15 eV extrapolated to none, and with the search for lower electronic states on. Those in PBEsol and RPBE are on r²SCAN's structures, scaled evenly to each method's own bulk volume. The plane waves fade out smoothly around 540 eV in r²SCAN, 510 eV in PBEsol and 510 eV in RPBE. The segregation energy is the cost of moving the guest to the boundary from the perfect crystal, so a negative one favours the boundary. In the perfect crystal the guest has the lowest of 4 forms that r²SCAN relaxed, in holes that a learned potential proposed or in an atom's place. That cell is fixed, and has 144 sites and 64 k-points. Any of the host's atoms that are gained or lost count at the bulk's energy. The clean boundary has the same cutoffs and k-points.", "method_of_the_resistance": "Landauer transmission at zero bias between two semi-infinite perfect crystals, from plane-wave PAW DFT in our DFT code, in r²SCAN, PBEsol and LAK (the meta-GGA of Lebeda, Aschebrock and Kümmel), all on one structure. The junction's potential comes from a slab of 430 atoms, with about 15 Å or more of each crystal, k-points that span 38 Å or more, a Gaussian smearing of 0.1 eV and no search for lower electronic states. Each crystal's potential comes from a bulk run of its own. The plane waves fade out smoothly around 540 eV in r²SCAN, 510 eV in PBEsol and 570 eV in LAK. The conductance per area, G, is averaged over the electrons' energies at 300 K, with the atoms at rest, and is summed over 32 inequivalent k-points in r²SCAN, on a fixed mesh of 10×6. With G₁ and G₂ the perfect crystals' ballistic conductances, the specific resistance is 1/G − (1/G₁ + 1/G₂)/2, a formula that takes the arriving electrons' directions to be randomised. 1 fΩ m² is 10⁻¹⁵ Ω m². The junction is one boundary of the periodic cell, cut midway to the next on each side, and not relaxed again. The program's second, refined self-consistent run was left out.", "structure_found_by": "The clean boundary is the lowest that r²SCAN relaxed after a search on learned potentials. The learned potential PET-MAD relaxed one O atom in each of 248 of the boundary's holes, which gave 117 unlike sites that lie within 4 Å of its plane and beside a disturbed atom. This series takes that potential's three lowest, and others spread evenly over its ranks. This one was number 106 from the lowest, and r²SCAN relaxed it, with no annealing. The guests repeat with the cell.", "tests": "For three lone O and C atoms at such boundaries in Ru and Cu, finer meshes at the boundary changed the segregation energy by at most 0.025 eV (2.5%). A finer sum over k-points, with 15 Å of each crystal in place of 11, changed the added resistance by at most 3% of itself. Thicker grains weren't tested with a guest. Without one, grains about 1.7 times as thick changed the resistance by 7% in MoSi2, by 4% in Cu and by under 2% in seven other conductors. On 15 ordered grain boundaries in 11 conductors, 25 Å of each crystal in the slab changed the resistance by at most 0.5%. As a second code, SIESTA with TBtrans repeated 21 of our smaller general boundaries and faults in PBEsol, on the same structures and by the same formula. Of those, 9 had guests, and all were drawn at random. Our DFT code's whole resistance differed from SIESTA's by a median 0.9%, and by at most 19%.", "lab_check": "We found no usable measurement of what a known amount of an impurity adds to a boundary's resistance. On elemental metals' clean boundaries this method missed its lab check, as in earlier studies, since real polycrystals resisted up to several times as much. These energies haven't been compared with measurements.", "geometry": {"chosen": "At random, from the boundaries with unlike planes on the two sides that fit a small periodic cell, are turned by over 15° and lie over 10° from a symmetric one, leaving out those near Σ3 to Σ11. It stands for a general boundary, but isn't a draw from a real film's.", "lower grain": {"plane": "(3 -4 0)", "along_x": "[0 0 -1]"}, "upper grain": {"plane": "(2 -11 10)", "along_x": "[-1 -2 -2]"}, "disorientation_deg": 52.2, "that_smallest_equivalent_rotation's_axis_from_the_boundary's_normal_deg": 90, "sigma": 75, "largest_strain_of_either_grain_in_the_plane_percent": 0.0, "r²SCAN_lattice_constants_A": [3.169, 3.169, 3.169]}, "doubts": ["Some of these results are doubtful; see the notes after them."], "guests_per_nm2": 0.66, "segregation_energy_eV": {"r²SCAN": -1.15, "PBEsol": -1.14, "RPBE": -1.05}, "resistance": {"r²SCAN": {"specific_resistance_fOhm_m2": 1.69, "conductance_per_fOhm_m2": 0.3424, "perfect_crystal's_ballistic_conductance_per_fOhm_m2": {"lower grain": 0.812, "upper grain": 0.82}, "percent_of_channels_reflected": {"lower grain": 57.8, "upper grain": 58.2}, "percent_that_must_reflect_for_want_of_a_channel_at_the_same_wavevector_of_this_cell": {"lower grain": 9.0, "upper grain": 9.0}, "change_in_the_resistance_on_every_other_k_point_percent": -2.1}, "PBEsol": {"specific_resistance_fOhm_m2": 1.55, "conductance_per_fOhm_m2": 0.3753, "perfect_crystal's_ballistic_conductance_per_fOhm_m2": {"lower grain": 0.887, "upper grain": 0.899}, "percent_of_channels_reflected": {"lower grain": 57.7, "upper grain": 58.3}, "percent_that_must_reflect_for_want_of_a_channel_at_the_same_wavevector_of_this_cell": {"lower grain": 8.0, "upper grain": 9.0}, "change_in_the_resistance_on_every_other_k_point_percent": 0.7}, "LAK": {"specific_resistance_fOhm_m2": 2.04, "conductance_per_fOhm_m2": 0.2895, "perfect_crystal's_ballistic_conductance_per_fOhm_m2": {"lower grain": 0.711, "upper grain": 0.707}, "percent_of_channels_reflected": {"lower grain": 59.3, "upper grain": 59.0}, "percent_that_must_reflect_for_want_of_a_channel_at_the_same_wavevector_of_this_cell": {"lower grain": 9.0, "upper grain": 9.0}, "change_in_the_resistance_on_every_other_k_point_percent": -3.2}, "PBEsol+SOC": {"no_result": "It ran out of memory."}}, "its_range_across_methods_as_percent_of_their_mean": 28.3, "resistivity_that_one_such_boundary_across_a_line_every_10_nm_would_add_uOhm_cm": {"r²SCAN": 16.9, "PBEsol": 15.5, "LAK": 20.4}, "the_clean_boundary": {"r²SCAN_energy_J_m2": 2.64, "specific_resistance_fOhm_m2": {"r²SCAN": 1.63, "PBEsol": 1.48, "LAK": 2.01}}, "added_resistance": {"fOhm_m2": {"r²SCAN": 0.07, "PBEsol": 0.07, "LAK": 0.04}, "as_percent_of_the_clean": {"r²SCAN": 4.2, "PBEsol": 4.6, "LAK": 1.9}, "agreement": "Every method has the resistance rise.", "fOhm_m2_on_every_other_k_point": {"r²SCAN": 0.05, "PBEsol": 0.07, "LAK": 0.07}}, "the_boundary": {"about": "In r²SCAN, against the perfect crystal with as many atoms. An atom is disturbed if its dozen or so nearest neighbours lie, as a root mean square, over 0.27 Å from their places on either side. Those counts, the distances and the holes are of the host's atoms alone. A guest's neighbours reach to 1.25 times its shortest bond to another element, allowing for the atoms' sizes.", "guests": [{"height_over_the_boundary's_plane_A": 3.3, "neighbours_A": [["W", 2.06], ["W", 2.12], ["W", 2.18], ["W", 2.19], ["W", 2.21]], "Voronoi_volume_A3": 11.5, "Bader_charge_e": -1.28}], "the_guest_in_the_bulk": {"sort": "an added atom", "neighbours_A": [["W", 1.95], ["W", 1.95], ["W", 1.96], ["W", 1.96]], "Voronoi_volume_A3": 10.2, "Bader_charge_e": -1.31}, "farthest_that_a_host_atom_moved_A": 1.19, "with_the_guests": {"repeat's_area_A2": 150.6, "excess_volume_A3_per_A2": 0.29, "disturbed_atoms_per_nm2": 35.8, "thickness_of_their_layer_A": 7.6, "change_in_pairs_within_3.83_A_per_nm2": {"W–W": -8.0}, "shortest_distances_A": {"W–W": {"here": 2.41, "in_the_bulk": 2.74}}, "roomiest_hole's_distance_to_its_atoms_A": {"here": 2.23, "in_the_bulk": 1.77}}, "clean": {"repeat's_area_A2": 150.6, "excess_volume_A3_per_A2": 0.27, "disturbed_atoms_per_nm2": 31.2, "thickness_of_their_layer_A": 5.3, "change_in_pairs_within_3.83_A_per_nm2": {"W–W": -8.0}, "shortest_distances_A": {"W–W": {"here": 2.43, "in_the_bulk": 2.74}}, "roomiest_hole's_distance_to_its_atoms_A": {"here": 2.26, "in_the_bulk": 1.77}}}, "structure": {"repeat_in_the_plane_A": [[9.507, 0.0, 0.0], [-3.169, 15.8449, 0.0]], "lower_crystal": {"fills_the_heights_below_A": 0.0, "vectors_A": [[-3.169, 0.0, 0.0], [0.0, -15.8449, 0.0], [1.5845, -2.2183, 0.3169]], "atoms_A": [["W", 2.377, 9.032, -0.158]]}, "atoms_between_A": [["W", 3.972, 6.817, 0.16], ["W", 0.809, 6.817, 0.165], ["W", 7.142, 6.817, 0.167], ["W", 2.404, 4.594, 0.466], ["W", 5.574, 4.596, 0.468], ["W", -0.764, 4.592, 0.473], ["W", 3.987, 2.364, 0.766], ["W", 0.812, 2.362, 0.767], ["W", 7.15, 2.365, 0.769], ["W", 2.376, 0.159, 1.113], ["W", 8.706, 0.158, 1.12], ["W", 5.542, 0.155, 1.128], ["W", -2.412, 13.803, 1.438], ["W", 0.759, 13.805, 1.439], ["W", 3.925, 13.798, 1.449], ["W", -0.837, 11.574, 1.735], ["W", 5.502, 11.581, 1.744], ["W", 2.339, 11.577, 1.747], ["W", 7.101, 9.339, 2.041], ["W", 0.787, 9.334, 2.045], ["W", 3.952, 9.335, 2.058], ["W", -0.763, 7.121, 2.397], ["W", 5.573, 7.128, 2.4], ["W", 2.409, 7.116, 2.403], ["W", 0.842, 4.922, 2.672], ["W", 4.016, 4.931, 2.673], ["W", 7.184, 4.924, 2.679], ["W", 2.425, 2.684, 2.946], ["W", 5.592, 2.686, 2.963], ["W", 8.742, 2.676, 2.968], ["W", 0.756, 0.461, 3.356], ["W", 3.938, 0.462, 3.376], ["W", 7.089, 0.459, 3.378], ["W", -0.862, 14.132, 3.674], ["W", 5.47, 14.136, 3.682], ["W", 2.299, 14.136, 3.7], ["W", 0.712, 11.917, 3.912], ["W", 7.047, 11.925, 3.928], ["W", 3.883, 11.893, 3.946], ["W", -0.85, 9.628, 4.167], ["W", 2.392, 9.62, 4.235], ["W", 5.517, 9.648, 4.251], ["W", 7.201, 7.401, 4.672], ["W", 0.861, 7.393, 4.685], ["W", 4.03, 7.429, 4.689], ["W", 5.677, 5.252, 4.906], ["W", 2.506, 5.222, 4.912], ["W", -0.67, 5.23, 4.93], ["W", 0.915, 2.997, 5.04], ["W", 4.089, 3.007, 5.061], ["W", 7.234, 2.999, 5.096], ["W", 2.244, 0.778, 5.609], ["W", 8.543, 0.736, 5.705], ["W", 5.406, 0.752, 5.802], ["W", 3.742, 14.408, 5.993], ["W", -2.545, 14.489, 6.002], ["W", 0.594, 14.449, 6.008], ["W", 2.181, 12.167, 6.096], ["W", 5.376, 12.263, 6.102], ["W", -0.978, 12.237, 6.106], ["W", 0.651, 9.936, 6.148], ["W", 7.083, 9.919, 6.295], ["W", 3.974, 9.944, 6.499], ["W", 5.752, 7.723, 7.086], ["W", -0.463, 3.013, 7.134], ["W", 2.644, 7.567, 7.142], ["W", 4.262, 5.405, 7.149], ["W", 1.079, 5.304, 7.159], ["W", 2.743, 3.006, 7.164], ["W", -0.541, 7.7, 7.167], ["W", 7.432, 5.495, 7.237], ["W", 5.887, 3.258, 7.239], ["W", 1.727, 9.906, 8.306], ["W", -0.881, 10.534, 8.344], ["W", 6.021, 11.243, 8.372], ["W", 3.417, 12.194, 8.381], ["W", 4.97, 14.341, 8.411], ["W", 0.702, 12.778, 8.416], ["W", -1.939, 13.487, 8.425], ["W", 2.223, 15.019, 8.471], ["W", -0.427, 15.79, 8.499], ["W", 0.099, 0.698, 8.653], ["W", 6.935, 1.361, 8.879], ["W", 4.239, 2.049, 9.136], ["W", 1.442, 2.925, 9.328], ["W", 4.065, 9.683, 9.341], ["W", 8.3, 3.719, 9.42], ["W", 3.011, 5.082, 9.479], ["W", 5.687, 4.393, 9.529], ["W", 0.392, 5.904, 9.632], ["W", 7.312, 6.627, 9.688], ["W", 4.713, 7.192, 9.698], ["W", 2.036, 7.877, 9.984], ["W", -0.47, 8.751, 10.146], ["W", 6.491, 9.438, 10.224], ["W", 1.222, 11.076, 10.514], ["W", -1.464, 11.792, 10.573], ["W", 5.366, 12.5, 10.606], ["W", 2.754, 13.344, 10.684], ["W", 0.08, 14.011, 10.745], ["W", -2.566, 14.744, 10.81], ["W", 4.313, 15.495, 10.906], ["W", 4.801, 0.339, 11.046], ["W", 2.136, 1.07, 11.175], ["O", 3.045, 10.055, 11.235], ["W", 8.986, 1.817, 11.303], ["W", 6.329, 2.54, 11.427], ["W", 3.661, 3.285, 11.555], ["W", 1.01, 4.047, 11.682], ["W", 7.871, 4.783, 11.79], ["W", 5.234, 5.519, 11.868], ["W", 2.618, 6.235, 11.978], ["W", -0.039, 6.969, 12.12], ["W", 6.85, 7.714, 12.189], ["W", 4.242, 8.496, 12.207], ["W", 1.56, 9.167, 12.465], ["W", -1.002, 9.965, 12.538], ["W", 5.9, 10.715, 12.596], ["W", 3.283, 11.491, 12.689], ["W", 0.604, 12.218, 12.826], ["W", -2.045, 12.96, 12.904], ["W", 4.817, 13.691, 12.993], ["W", 2.169, 14.428, 13.101], ["W", -0.483, 15.161, 13.192], ["W", 0.036, 0.04, 13.294], ["W", 6.891, 0.775, 13.414], ["W", 4.238, 1.51, 13.53], ["W", 1.583, 2.243, 13.649], ["W", 8.437, 2.977, 13.76], ["W", 5.792, 3.721, 13.873], ["W", 3.154, 4.459, 13.976], ["W", 0.512, 5.194, 14.098], ["W", 7.37, 5.935, 14.199], ["W", 4.739, 6.69, 14.285], ["W", 2.122, 7.414, 14.406], ["W", -0.529, 8.151, 14.521], ["W", 6.349, 8.906, 14.598], ["W", 3.731, 9.653, 14.701], ["W", 1.108, 10.397, 14.815], ["W", -1.549, 11.143, 14.916], ["W", 5.324, 11.887, 15.011], ["W", 2.695, 12.628, 15.129], ["W", 0.047, 13.368, 15.227], ["W", -2.599, 14.107, 15.328], ["W", 4.263, 14.837, 15.437], ["W", 1.615, 15.574, 15.549], ["W", 2.134, 0.462, 15.655]], "upper_crystal": {"fills_the_heights_above_A": 15.711, "vectors_A": [[-9.507, 0.0, 0.0], [3.169, -15.8449, 0.0], [-2.6408, 0.7394, 0.1056]], "atoms_A": [["W", 8.994, 1.199, 15.764]]}}, "notes_on_the_results": {"doubts": ["The guest moved by 0.5 Å from the potential's site, and may now be at another of this series."]}, "run_times": ["relaxations of the guest in the boundary's holes, on the learned potential PET-MAD (294 atoms): 1,053 s on 32 vCPUs (AMD EPYC).", "r²SCAN relaxation of the boundary with its guest, in our DFT code (294 atoms): 1,106 s on 32 vCPUs (Intel Xeon).", "r²SCAN single points of the grains' perfect crystals, in our DFT code (1 atoms): 8 s on 16 vCPUs (AMD EPYC).", "r²SCAN relaxation of the clean boundary, in our DFT code (292 atoms): 333 s on 32 vCPUs (Intel Xeon).", "relaxations of the guest in the perfect crystal's holes, on the learned potential PET-MAD (145 atoms): 71 s on 32 vCPUs (AMD EPYC).", "r²SCAN relaxation of the guest in the perfect crystal, in our DFT code, 4 runs (144 to 145 atoms): 389 to 1,197 s each on 16 vCPUs (AMD EPYC, AMD EPYC 9755, Intel Xeon 6975P-C).", "r²SCAN single point of the perfect supercell, in our DFT code (144 atoms): 247 s on 16 vCPUs (Intel Xeon).", "r²SCAN single point of the guest in the perfect crystal, in our DFT code (145 atoms): 95 s on one H100.", "r²SCAN single point of the perfect supercell, in our DFT code (144 atoms): 69 s on one H100.", "PBEsol relaxation of the bulk, in our DFT code (1 atoms): 9 s on one H200.", "PBEsol single point of the guest in the perfect crystal, in our DFT code (145 atoms): 57 s on one H100.", "PBEsol single point of the perfect supercell, in our DFT code (144 atoms): 40 s on one H100.", "RPBE relaxation of the bulk, in our DFT code (1 atoms): 7 s on one H200.", "RPBE single point of the guest in the perfect crystal, in our DFT code (145 atoms): 58 s on one H100.", "RPBE single point of the perfect supercell, in our DFT code (144 atoms): 38 s on one H100.", "r²SCAN single point of the bicrystal with its guests, in our DFT code (294 atoms): 169 s on one H100.", "r²SCAN single points of the grains' perfect crystals, in our DFT code (1 atoms): 14 s on one H100.", "PBEsol single point of the bicrystal with its guests, in our DFT code (294 atoms): 99 s on one H100.", "PBEsol single points of the grains' perfect crystals, in our DFT code (1 atoms): 24 s on one H100.", "RPBE single point of the bicrystal with its guests, in our DFT code (294 atoms): 121 s on one H100.", "RPBE single points of the grains' perfect crystals, in our DFT code (1 atoms): 13 s on one H100.", "r²SCAN single point of the bicrystal, in our DFT code (292 atoms): 171 s on one H100.", "PBEsol single point of the bicrystal, in our DFT code (292 atoms): 103 s on one H100.", "RPBE single point of the bicrystal, in our DFT code (292 atoms): 94 s on one H100.", "r²SCAN transmission in our DFT code, 2 runs (429 to 430 atoms): 801 to 804 s each on one H100.", "PBEsol transmission in our DFT code, 2 runs (429 to 430 atoms): 771 to 777 s each on one H100.", "LAK transmission in our DFT code, 2 runs (429 to 430 atoms): 885 to 926 s each on one H100.", "transmission in our DFT code, with no result as it ran out of memory, 4 runs: 33 to 47 s each on one H100.", "PBEsol+SOC transmission in our DFT code, in which at least one calculation stopped for want of memory, 4 runs: 521 to 2,347 s each on 32 vCPUs (AMD EPYC, Intel Xeon).", "r²SCAN relaxation of the boundary with its guests taken out again, in our DFT code (292 atoms): 1,599 s on 32 vCPUs (Intel Xeon)."]}